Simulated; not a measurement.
{"molecule": "Ru(dmbd)", "what": "The cross section and rate for the ionisation of (2,3-dimethylbutadiene)ruthenium by electrons, with its polarisability, in the gas", "formula": "C6H10Ru", "ligands": {"dmbd": "2,3-dimethylbutadiene"}, "about": "Each species is calculated as one molecule in vacuum, in its lowest form found. Molecules are chosen to fill series, and some have never been made.", "series": ["The ions of RuL (L neutral), in the gas", "The ions of Ru(dmbd)(CO)ₙ, in the gas"], "method": {"structure": "The lowest form found of the neutral, a singlet, from starts that the learned potential OrbMol-v2 proposed. It was relaxed in ωB97X-D3(BJ), in PySCF.", "cross_section": "The binary-encounter-Bethe (BEB) model of Kim and Rudd (Phys. Rev. A 50, 3954), a formula with no fitted constant, on the binding and kinetic energies of Hartree–Fock orbitals from PySCF 2.15.1. Those are in def2-TZVP. The level with the largest share (96%) of the orbital that ωB97X-D3(BJ)'s ion lacks is moved to ωB97M-V's vertical ionisation energy, as is any that lies above that, and the others keep Hartree–Fock's energies, which are often too deep. The rates depend strongly on those levels, so they're rougher than the peak. It's the total over all the ions that a collision gives, but leaves out excitation followed by autoionisation. Orbitals of like energies are listed together. Atoms beyond Ne have that basis uncontracted, and SBKJC core potentials, after Huo and Kim (Chem. Phys. Lett. 319, 576). Ionisation from those cores is left out.", "on_G₀W₀'s_levels": "The same sum, on ωB97X-D3(BJ)'s orbitals in that basis, with their binding energies from PySCF's G₀W₀ (density-fitted, by analytic continuation), and with no level moved. Each estimates a band of the photoelectron spectrum, without spin–orbit coupling, though beyond about 20 eV a real band often breaks up into satellites. Levels that DFT puts deeper than 40 eV only keep DFT's energies, and are marked so. A level's make-up is Löwdin's, in the free atoms' orbitals.", "dipole_and_polarisability": "ωB97M-V without its VV10 term, in PySCF, with all electrons in x2c-TZVPPall and diffuse functions. The polarisability is the electronic part alone, from the dipole in small static fields."}, "checks_against_measurements": ["On 1 measured peak cross section of a transition metal's compound, BEB on Hartree–Fock's levels is off by 0.30 Å² (2.0%), but that is too few to judge. BEB on G₀W₀'s levels is off by 9.7%.", "The rates, and the cross sections away from the peak, aren't checked.", "On 23 measured first photoelectron bands of transition metals' compounds (mostly closed shells), G₀W₀ is off by a mean of 0.25 eV (2.6%) and at most 0.7 eV, which passes the limit of 5% that was set beforehand. Their deeper levels aren't checked.", "On 16 measured polarisabilities (of hydrides, halides, three metallocenes and OsO4), ωB97M-V is off by a mean of 0.31 Å³ (3.6%), which passes the limit of 6% that was set beforehand, as do its trends. It had no case like this one, so this counts as unchecked."], "vertical_ionisation_energy_eV": {"ωB97M-V": 6.19, "PBE0-D3(BJ)": 6.1, "r²SCAN-D4": 6.1, "B2GP-PLYP-D3(BJ)": 6.26, "CCSD(T)": 6.33}, "Hartree–Fock_orbitals_[binding_eV,kinetic_eV,electrons]": [[8.4, 52.9, 4, "moved to the ionisation energy"], [8.8, 60.8, 2], [9.4, 38.1, 2], [9.5, 64.5, 2], [10.8, 32.8, 2], [13.0, 35.7, 2], [13.2, 31.4, 2], [13.9, 35.0, 2], [14.4, 28.5, 4], [15.0, 26.2, 2], [15.8, 25.1, 2], [16.4, 30.8, 2], [17.1, 26.4, 2], [18.0, 35.7, 2], [22.1, 36.1, 2], [24.2, 38.5, 2], [25.4, 35.2, 2], [27.1, 37.4, 2], [29.9, 38.9, 2], [58.1, 59.3, 6], [85.3, 36.9, 2], [305.1, 435.9, 12]], "BEB_cross_section_Å²": {"8 eV": 1.04, "10 eV": 2.38, "12 eV": 4.09, "15 eV": 6.74, "20 eV": 11.7, "30 eV": 18.3, "50 eV": 23.3, "70 eV": 24.2, "100 eV": 23.2, "200 eV": 18.2, "500 eV": 10.6, "1000 eV": 6.43}, "its_peak": {"eV": 69, "Å²": 24.2}, "BEB_rate_coefficient_for_Maxwellian_electrons_m³_per_s": {"kT = 2 eV": {"value": 2.9e-15, "with_the_methods'_highest_and_lowest_ionisation_energies": [2.6e-15, 3e-15]}, "kT = 3 eV": {"value": 1.3e-14, "with_the_methods'_highest_and_lowest_ionisation_energies": [1.2e-14, 1.3e-14]}, "kT = 5 eV": {"value": 5.3e-14, "with_the_methods'_highest_and_lowest_ionisation_energies": [5.1e-14, 5.4e-14]}, "kT = 10 eV": {"value": 2.1e-13, "with_the_methods'_highest_and_lowest_ionisation_energies": [2e-13, 2.1e-13]}}, "on_G₀W₀'s_levels": {"G₀W₀_levels_[binding_eV,kinetic_eV,electrons,make-up]": [[6.2, 61.9, 2, "91% Ru 4d"], [7.0, 61.1, 4, "87% Ru 4d"], [8.3, 46.3, 2, "48% Ru 4d, 45% C 2p"], [9.1, 41.5, 2, "69% C 2p, 25% Ru 4d"], [10.1, 32.4, 2, "80% C 2p"], [12.0, 36.5, 2, "73% C 2p, 22% H 1s"], [12.4, 32.0, 2, "61% C 2p, 33% H 1s"], [12.9, 35.9, 2, "74% C 2p"], [13.4, 29.3, 4, "60% C 2p, 34% H 1s"], [14.1, 26.9, 2, "62% C 2p, 33% H 1s"], [14.7, 25.7, 2, "68% C 2p, 25% H 1s"], [15.0, 30.8, 2, "67% C 2p, 22% H 1s"], [15.6, 26.4, 2, "69% C 2p, 22% H 1s"], [16.2, 36.5, 2, "48% C 2p, 25% H 1s"], [19.4, 36.9, 2, "36% C 2p, 34% C 2s"], [21.1, 39.6, 2, "50% C 2s, 29% H 1s"], [22.2, 35.9, 2, "43% C 2s, 27% C 2p"], [23.4, 38.3, 2, "57% C 2s, 20% H 1s"], [25.4, 39.6, 2, "69% C 2s"], [50.7, 59.9, 4, "98% Ru 4p", "DFT's"], [51.5, 59.3, 2, "97% Ru 4p", "DFT's"], [74.4, 37.2, 2, "96% Ru 4s", "DFT's"], [279.2, 435.5, 12, "99% C 1s", "DFT's"]], "BEB_cross_section_Å²": {"8 eV": 0.806, "10 eV": 2.44, "12 eV": 4.34, "15 eV": 7.6, "20 eV": 13.2, "30 eV": 20.6, "50 eV": 25.9, "70 eV": 26.6, "100 eV": 25.5, "200 eV": 19.9, "500 eV": 11.6, "1000 eV": 6.97}, "its_peak": {"eV": 68, "Å²": 26.6}, "BEB_rate_coefficient_for_Maxwellian_electrons_m³_per_s": {"kT = 2 eV": 2.8e-15, "kT = 3 eV": 1.3e-14, "kT = 5 eV": 5.8e-14, "kT = 10 eV": 2.3e-13}, "agreement": "Its first level, at 6.25 eV, is 1% above ωB97M-V's vertical ionisation energy. Its peak is 10% above that on Hartree–Fock's levels, and its rate at kT = 3 eV is 5% above theirs."}, "in_ωB97M-V": {"dipole_moment_D": 2.13, "mean_polarisability_Å³": 15.8}, "atoms_in_ωB97X-D3(BJ)_Å": "Ru 0.000 0.000 0.000; C 0.446 2.003 -0.070; C 0.201 1.568 1.291; C 1.256 1.690 2.363; C -1.055 0.886 1.506; C -1.416 0.239 2.820; C -1.889 0.735 0.330; H 1.476 2.327 -0.280; H -0.297 2.596 -0.620; H 1.092 2.602 2.963; H 1.265 0.832 3.051; H 2.254 1.772 1.906; H -1.925 0.963 3.480; H -0.540 -0.148 3.359; H -2.112 -0.598 2.652; H -2.734 0.040 0.440; H -2.137 1.597 -0.305", "run_times": ["ωB97X-D3(BJ) relaxations of a neutral species, with its vibrations, and its single points in four functionals and with spin–orbit coupling, and its ions at that structure, its Hartree–Fock orbitals and its dipole in small fields, in PySCF (17 atoms): 710 s on 8 vCPUs (AMD EPYC).", "ωB97X-D3(BJ) single points of a neutral and its cation, with the neutral's Hartree–Fock orbitals and G0W0 levels, in PySCF (17 atoms): 134 s on 8 vCPUs (AMD EPYC)."]}